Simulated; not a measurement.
{"film": "amorphous In–Ga–Zn oxide (In:Ga:Zn = 3:1:1)", "defect": "one F in place of an O", "series": "F atoms in place of O in amorphous In–Ga–Zn oxide (In:Ga:Zn = 3:1:1), from site to site", "method": "Plane-wave PAW DFT in our DFT code, at the one k-point (¼, ¼, ¼) and at the film's own fixed lattice. r²SCAN found the structures, with the middle of a smooth cutoff at 330 eV in the searches and then at 540 eV. HSE06, DD-PBE0 and HISS are single points at those structures, at 510 eV. DD-PBE0 has 1/ε∞ = 0.26 of exact exchange, by the film's calculated ε∞, and HISS is a double range-separated hybrid. An even number of electrons was relaxed without spin, and then tested for a lower magnetic state in r²SCAN, but not in the hybrids. \"HSE06, relaxed\" is no single point, but has each structure converged again in HSE06. At each charge DFT relaxed starting structures about the site. Where a first round of those gave a form of the wanted sort, with an even number of electrons, a learned potential proposed more. The lowest form of that sort was taken, which needn't be the lowest in the cell. Where hops were searched, it then settled, step by step, into any lower minimum that it reaches with its charge kept, either over less than 0.2 eV or, if that minimum is no hop away, by a way no higher than its lowest hop. The film wasn't annealed about it. At +1 it's the ion F⁻ at the chosen O's site, or within 2.5 Å of it. At −1, r²SCAN searched for a form that traps two further electrons on metals, of which one lies within 4.2 Å of that site or of the ion. Where there is none, or the level (+1/−1) lies over the conduction edge, it's a shallow donor as far as this search shows, and any such trap is at most metastable. Its starts had the ion at or beside its site, so that form and level are for an ion that has had no time to diffuse away. Parting into a neutral vacancy and a distant ion is often lower, and is estimated apart, where both were calculated. That adds the vacancy's formation energy to that of the added ion that is its cell's lowest in r²SCAN, with no interaction or barrier. Charge 0 wasn't searched, since all three traps of one electron that we tested gave it to the band in a larger cell. A formation energy has the Fermi level at the same method's conduction edge, counts F from ½F₂ and O from ½O₂ at rest, and has Kumagai and Oba's correction for a charge's images. A level (q/q′) is the Fermi level at which those charges' lowest forms tie. Unless they say otherwise, levels are counted from the same method's conduction edge in the perfect cell, with its atoms at rest, so a positive one is in the band. The valence edge is that cell's highest filled level, and a level under it means that the holes would rather be in the band. Two charges' forms may lie at different places, and what is calculated from both then includes the energy of that move. The edges are from a 2×2×2 mesh through Γ. Electrons that spread over more than a quarter of the atoms are the band's, and give no value. Atoms' charges and spins, lengths and harmonic wavenumbers are r²SCAN's, the last with all but the defect's own atoms held. A free energy adds the ideal gases, those atoms' modes and an O₂'s spin states, less the chosen O's three modes for each O of the film that those atoms include or replace, and no other change in the film's vibrations or edges. To see whether the glass itself had relaxed, each of r²SCAN's forms was undone and relaxed, which can miss a gain. A form one hop away wasn't, and may include one. It's the end of a hop that was recorded, and others may end lower. In, Ga and Zn count as bonded to O, F or N within 2.65, 2.35 and 2.5 Å, and to Cl within 0.35 more. Two anions are bonded within 2.1 Å, or 2.3 with Cl. A metal's count of O leaves out an added O₂. Its bond to O is broken or made if it passes that length by 0.15 Å on both sides. Coordinates are in Å from the middle of the defect's anions, or from the O that has most of a lone hole, as are a form's distances to the chosen site and to other forms. The film's change leaves out any atom that is added or taken out, with its bonds.", "film's_making": "The film is modelled by 8 cubic, periodic and stoichiometric cells of 168 atoms, with no surface and no hydrogen of their own. A learned potential cooled each from a melt, at 10 K/ps from 1,900 to 700 K, at no pressure. r²SCAN relaxed the cells to zero pressure, though a cube keeps a shear stress of about 1 GPa, and aged them: it put a vacancy (neutral, and +2) or a proton at each O, or a hydride beside each metal atom, relaxed, undid that and relaxed again, and kept any form that was over 0.04 eV lower with no O–O or metal–metal bond. A wider search can still find lower ones. A sputtered or ALD film isn't made so, and its structure may differ.", "known_errors": "At 30 sites of ten such defects in three compositions, r²SCAN's search was repeated with up to twice the starts and other random shakes. Of their 55 forms, 51 kept their energy within 0.05 eV. The other four differed by 0.3 to 0.5 eV (20 to 35% of r²SCAN's mean gap), two each way, so a search can miss a lower form. The two that fell were among the five traps beside F or Cl, so the level (+1/−1) may well be too high, there by 0.15 eV. In cells four times as large, relaxed again in r²SCAN at the lower cutoff and with no new search, 55 formation energies moved by 0.13 eV, and 39 levels by 0.12 (root mean squares; both about 9% of that gap). Those of charged added O, of two holes and of two trapped electrons moved by up to 0.5. At the same structures, 16 r²SCAN levels differed in VASP by 0.04 eV, and 47 formation energies by 0.08 (root mean squares; 3 and 6% of that gap). From each method's conduction edge, 27 two-electron levels of added O, and of N, F or Cl in an O's place, lay on average 0.60 eV higher in r²SCAN than in the RPA with G₀W₀'s edge, and 0.42 higher in HSE06 (20 and 14% of G₀W₀'s gap). DD-PBE0's and HISS's differed from the RPA's by 2 and 4% of it (root mean squares).", "lab_check": "No energy or level of this defect in an amorphous film was compared with a measurement, so those and their trends with composition are unchecked. In crystals, the enthalpies of making ZnF₂ and GaF₃ from their metals' oxides and F₂, with O₂ given off, were compared with measured ones, at 298 K and with r²SCAN's harmonic modes. HSE06's were 2.5% off (0.05 eV for each F; a root mean square), within our bar of 0.2 eV, r²SCAN's and DD-PBE0's 3%, and HISS's 6%. In crystalline In₂O₃ and ZnO, r²SCAN's search found no form that traps further electrons. That agrees with measured films of In₂O₃ and (Mg,Zn)O, in which F is a shallow donor, though most of their F gives no carrier. HSE06's gap of amorphous InGaZnO₄ is 21% under measured ones, and DD-PBE0's and HISS's are 8 to 9% over.", "cell": {"atoms": "In42 Ga14 Zn14 O98", "side_Å": 13.01, "film's_density_g/cm³": 6.27}, "site": "cell 4, site 160 (In3Ga), an O that was chosen at random, apart from its cell's others", "that_O_in_the_perfect_film": {"its_metals_(and_how_many_O_each_has)": "Ga at 2.00 Å (5 O), In at 2.19 Å (6 O), In at 2.32 Å (6 O), In at 2.34 Å (6 O)", "Bader_charge_e": -1.32, "electron's_potential_energy_over_the_mean_at_O_eV": 0.06, "atoms_within_3.5_Å_of_it_xyz": "O 0.00 0.00 0.00; Ga -0.51 -0.43 1.89; In 1.53 -1.57 0.05; In -1.84 -1.28 -0.59; In 0.55 2.14 0.79; O 1.40 -0.94 2.10; O -0.65 -2.57 0.77; In -0.71 1.44 -2.27; O -2.36 -0.64 1.39; O -0.12 1.27 2.60; O 1.79 2.13 -0.91; O -2.49 0.48 -1.48; O -1.20 2.64 -0.53; O 1.40 -2.44 -1.85; O -0.47 -0.28 -3.41"}, "cell's_gap_eV": {"r²SCAN": 1.3, "HSE06": 2.39, "DD-PBE0": 3.17, "HISS": 3.3, "HSE06, relaxed": 2.48}, "calculated_static_permittivity_in_the_correction": 13.9, "charges": [{"charge": "+1", "starting_structures": "26", "it_is": "a fluoride ion", "its_anions": [{"atom": "F", "its_metals_(and_how_many_O_each_has)": "Ga at 2.20 Å (5 O), In at 2.31 Å (5 O), In at 2.48 Å (5 O), In at 2.49 Å (5 O)", "Bader_charge_e": -0.82}], "from_the_chosen_site_Å": 0.13, "film's_change": {"furthest_move": "In by 0.16 Å"}, "atoms_within_3.5_Å_xyz": "F 0.00 0.00 0.00; Ga -0.59 -0.50 2.05; In 1.51 -1.74 0.17; In -2.00 -1.38 -0.50; In 0.54 2.25 0.93; O 1.30 -0.97 2.14; O -0.66 -2.50 0.83; In -0.76 1.44 -2.20; O 1.71 2.07 -0.78; O -2.47 0.44 -1.34; O -2.37 -0.61 1.46; O -0.17 1.23 2.61; O -1.21 2.60 -0.40; O 1.28 -2.42 -1.76; O -0.52 -0.29 -3.31; O 3.31 -0.85 -0.59", "its_own_atoms'_wavenumbers_cm⁻¹": [298, 244, 212], "formation_energy_eV": {"r²SCAN": -1.35, "HSE06": -1.22, "DD-PBE0": -0.89, "HISS": -0.96, "HSE06, relaxed": -1.17}, "of_which_the_images'_correction_in_r²SCAN_eV": 0.11, "to_add_for_a_free_energy_eV": {"against": "1 bar of F₂ and 0.2 bar of O₂", "100 °C": -0.07}}, {"charge": "−1", "starting_structures": "46, of which 35 shared their charge with a band, or had no bond to hold it", "it_is": "a fluoride ion, with two electrons trapped near it", "its_anions": [{"atom": "F", "its_metals_(and_how_many_O_each_has)": "In at 2.21 Å (5 O), In at 2.27 Å (5 O), In at 2.40 Å (5 O)", "Bader_charge_e": -0.82}], "trapped_electrons": {"of_the_highest_filled_level": "In with 4 O has 23% (and gains 0.69 e), Ga with 4 O has 14% (and gains 0.42 e)", "closest_of_those_metals": "In–Ga at 2.67 Å, against 2.99 in the perfect film"}, "from_the_chosen_site_Å": 0.76, "film's_change": {"furthest_move": "O by 1.30 Å", "move_over_0.5_Å": "3 O and 1 Ga", "bonds_broken": "1 In–O", "bonds_made": "2 In–O"}, "atoms_within_3.5_Å_xyz": "F 0.00 0.00 0.00; In 1.39 -1.51 0.82; In -1.94 -1.16 0.19; In -0.83 1.58 -1.60; O -2.59 0.58 -0.74; O -0.54 -0.09 -2.78; O -0.64 -2.41 1.41; In 0.41 2.31 1.66; O 1.71 2.35 -0.02; O 1.32 -2.34 -1.11; Ga -0.58 0.18 2.92; O 1.21 -0.61 2.76; O -1.36 2.80 0.06; O -2.30 -0.38 2.16; O 3.23 -0.62 0.07; O -1.46 -2.89 -1.05", "its_own_atoms'_wavenumbers_cm⁻¹": [324, 259, 198], "trapped_electrons'_Kohn–Sham_level_from_the_conduction_edge_eV": {"r²SCAN": -0.25, "HSE06": -0.8, "DD-PBE0": -1.53, "HISS": -1.33, "HSE06, relaxed": -0.86}, "formation_energy_eV": {"r²SCAN": 0.37, "HSE06": 0.26, "DD-PBE0": -0.07, "HISS": 0.03, "HSE06, relaxed": 0.2}, "of_which_the_images'_correction_in_r²SCAN_eV": 0.06, "to_add_for_a_free_energy_eV": {"against": "1 bar of F₂ and 0.2 bar of O₂", "100 °C": -0.06}}], "between_the_charges'_forms_in_r²SCAN_Å": {"+1 and −1": 0.7}, "levels_from_the_conduction_edge_eV": {"(+1/−1)": {"r²SCAN": 0.86, "HSE06": 0.74, "DD-PBE0": 0.41, "HISS": 0.5, "HSE06, relaxed": 0.69}}, "stablest_of_these_charges_at_the_conduction_edge,_before_any_hop": {"r²SCAN": "+1", "HSE06": "+1", "DD-PBE0": "+1", "HISS": "+1", "HSE06, relaxed": "+1"}, "those_methods_agree_on_it": true, "formation_energy_of_this_site's_bare_vacancy,_before_any_settling_elsewhere,_by_charge_eV": {"+2": {"r²SCAN": 3.39, "HSE06": 3.48, "DD-PBE0": 4.2, "HISS": 4.61, "HSE06, relaxed": 3.55}, "0": {"r²SCAN": 4.45, "HSE06": 4.23, "DD-PBE0": 4.29, "HISS": 4.83, "HSE06, relaxed": 4.2}}, "energy_of_filling_it_from_½F₂,_with_electrons_at_the_conduction_edge_eV": {"from charge 0 to +1": {"r²SCAN": -5.8, "HSE06": -5.45, "DD-PBE0": -5.18, "HISS": -5.79, "HSE06, relaxed": -5.38}, "from charge +2 to +1": {"r²SCAN": -4.74, "HSE06": -4.7, "DD-PBE0": -5.09, "HISS": -5.57, "HSE06, relaxed": -4.73}}, "if_it_parts_into_that_vacancy_and_a_distant_ion": {"added_ions_compared_in_this_cell": 2, "formation_energy_of_the_lowest_at_−1_eV": {"r²SCAN": -2.74, "HSE06": -2.62, "DD-PBE0": -2.98, "HISS": -3.19, "HSE06, relaxed": -2.66}, "its_sum_with_the_neutral_vacancy's_eV": {"r²SCAN": 1.71, "HSE06": 1.61, "DD-PBE0": 1.31, "HISS": 1.64, "HSE06, relaxed": 1.54}, "that_sum_over_the_searched_form_at_−1_eV": {"r²SCAN": 1.33, "HSE06": 1.35, "DD-PBE0": 1.38, "HISS": 1.6, "HSE06, relaxed": 1.34}, "level_(+1/−1)_with_that_sum,_from_the_conduction_edge_eV": {"r²SCAN": 1.53, "HSE06": 1.42, "DD-PBE0": 1.1, "HISS": 1.3, "HSE06, relaxed": 1.36}, "note": "The bare vacancy is shallow in r²SCAN, so the band may take its electrons."}, "notes": ["At charge −1, in r²SCAN, the highest filled level lies over the conduction edge or within 0.3 eV of it, so in a larger cell the band may take its electrons.", "In r²SCAN, HSE06, DD-PBE0, HISS and relaxed HSE06 it's a shallow donor here, unless the ion can leave its site behind, and this form at −1 is at most metastable."], "note_on_the_runs": "A run of rough relaxations has up to four, with the time of all and the steps of the longest.", "run_times": ["rough r²SCAN relaxations of a search, in our DFT code, 30 runs (168 atoms): 114 to 2,331 s each on 4 vCPUs (AMD EPYC, Intel Xeon).", "relaxations with a learned potential, and not DFT (168 atoms): 7 s on one shared H100.", "r²SCAN relaxation and single point, in our DFT code, 2 runs (168 atoms): 208 to 370 s each on 8 vCPUs (AMD EPYC, Intel Xeon).", "single points in HSE06, DD-PBE0, HISS, with the search for lower states, in our DFT code, 2 runs (168 atoms): 55 to 65 s each on one H100.", "HSE06 relaxation and single point, in our DFT code, 2 runs (168 atoms): 30 to 37 s each on one H100.", "r²SCAN force constants by finite differences, in our DFT code, 3 runs (168 atoms): 176 to 573 s each on 8 vCPUs (AMD EPYC, Intel Xeon).", "the molecule F₂ in each method, with its modes, in our DFT code (2 atoms): 148 s on 8 vCPUs (AMD EPYC).", "the molecule O₂ in each method, in our DFT code (2 atoms): 46 s on one H200.", "rough r²SCAN relaxations of a search, in our DFT code (168 atoms): 7 s on one H200.", "r²SCAN relaxation and single point, in our DFT code (168 atoms): 14 s on one H200.", "single points in HSE06, DD-PBE0, HISS, with the search for lower states, in our DFT code (168 atoms): 46 s on one H200.", "HSE06 relaxation and single point, in our DFT code (168 atoms): 28 s on one H200.", "single points in r²SCAN, HSE06, DD-PBE0, HISS, with the search for lower states, in our DFT code (168 atoms): 146 s on one H200.", "single points in HSE06, with the search for lower states, in our DFT code (168 atoms): 36 s on one H200."]}